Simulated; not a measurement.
{"formula": "LaAg3S3", "space_group": "R-3", "property": "elastic stiffness", "method": {"name": "r²SCAN, from the stresses under strains of about 1% with the atoms relaxed, at 0 K", "program": "dft", "known_error": "In our tests of r²SCAN on semiconductors and insulators without moments, the bulk modulus was typically 6% from the measured one (167 crystals), and the shear modulus 4%, mostly too high (57)."}, "notes": ["The constants are the independent ones, in Voigt's notation, with x along a and y in the plane of a and b.", "The first three moduli are a polycrystal's, as Hill's means of Reuss's and Voigt's bounds, and they give the sound speeds and the Debye temperature. The hydrostatic bulk modulus is a single crystal's, in the limit of zero pressure. The minimum conductivity is Cahill's estimate of what vibrations alone would carry in the same solid fully disordered, at high temperature, and isn't the crystal's.", "An elastically stable crystal can still have unstable vibrations.", "The remaining notes are on the crystal's structure and ground state.", "r²SCAN puts Cu's and Ag's filled d levels too high, so such a compound's gap is typically 0.6 to 1.1 eV too narrow, and can close."], "values": {"bulk_modulus_GPa": 58.7, "shear_modulus_GPa": 21.6, "young_modulus_GPa": 57.7, "poisson_ratio": 0.34, "elastically_stable": true, "elastic_constants_GPa": {"C11": 90.1, "C12": 45.6, "C13": 41.5, "C33": 90.8, "C44": 20.2, "C14": 0.3, "C15": -4.1}, "density_g_per_cm3": 5.78, "hydrostatic_bulk_modulus_GPa": 58.7, "bulk_modulus_bounds_GPa": [58.7, 58.7], "shear_modulus_bounds_GPa": [21.2, 22.0], "universal_anisotropy_index": 0.21, "bulk_over_shear_modulus": 2.72, "young_moduli_along_x_y_z_GPa": [59.6, 59.6, 65.4], "linear_compressibilities_along_x_y_z_per_TPa": [5.55, 5.55, 5.94], "longitudinal_sound_speed_km_per_s": 3.89, "transverse_sound_speed_km_per_s": 1.93, "mean_sound_speed_km_per_s": 2.17, "debye_temperature_K": 227, "minimum_lattice_thermal_conductivity_W_per_m_K": 0.53}, "structure": {"cell": {"a": 7.349, "c": 20.6}, "sites": [["Ag", "18f", 0.0022, 0.3215, 0.1234], ["La", "6c", 0, 0, 0.3337], ["S", "18f", 0.0016, 0.348, 0.9212]], "relaxed_in": "r²SCAN", "starting_structure": "a calculated one from the Alexandria database"}, "ground_state": {"method": "r²SCAN", "program": "dft", "energy_above_hull_meV_per_atom": 37, "magnetic_order": "none"}, "run_times": {"this_property": ["r²SCAN relaxation in a fixed cell for the elastic constants, 5 runs (14 atoms, 4×4×4 k-mesh): from 8 s (2 steps) to 27 s (4 steps) on 16 vCPUs (AMD EPYC), summing to 1.7 min."]}}